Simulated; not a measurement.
{"formula": "Rb5KAt6", "space_group": "C2/m", "property": "electric field gradients and quadrupole couplings", "method": {"name": "r²SCAN+rVV10", "program": "dft", "known_error": "In our tests on 74 crystals, 83 quadrupole couplings of various elements lay typically 10% from the measured ones, and within 25% four times in five, though small ones can be far off."}, "notes": ["The gradients are for atoms at rest. Vzz is the tensor's principal value of largest size. A coupling is the size of eQVzz/h, for the isotope's tabulated quadrupole moment Q (Stone, IAEA, INDC(NDS)-0833, 2021). A site's number counts its element's sites in the structure's order.", "Spin–orbit coupling is left out, which can move the gradients at and beside At. In our tests it moved some heavy elements' by next to nothing, and Bi's in Bi₂Se₃ by over half.", "We haven't compared a gradient at At1 and At2 with measurement, so the known error doesn't cover it.", "The remaining notes are on the crystal's structure and ground state.", "Nearly all the compounds of At from which the hull is built are copies of like elements' compounds, so a missing competing phase is likelier than usual.", "Spin–orbit coupling, left out unless a result names it, is strong in At. In our r²SCAN tests it raised four astatides' formation energies by 0.2 eV per At atom, lowered KAtF₄'s by as much, and narrowed the astatides' gaps by up to 0.9 eV.", "The gap in r²SCAN+rVV10 is typically 20 to 30% too narrow, by our tests.", "With spin–orbit coupling a gap in r²SCAN+rVV10 is usually too narrow, so it needn't be nearer the real one than the gap without."], "caution": "Some of these results are doubtful; see the notes after them.", "structure": {"cell": {"a": 9.094, "b": 15.749, "c": 9.087, "beta": 109.5}, "sites": [["Rb", "2a", 0, 0, 0], ["Rb", "4g", 0, 0.3309, 0], ["Rb", "4h", 0, 0.1659, 0.5], ["K", "2d", 0, 0.5, 0.5], ["At", "4i", 0.2563, 0, 0.7476], ["At", "8j", 0.2449, 0.3366, 0.7453]], "relaxed_in": "r²SCAN+rVV10", "starting_structure": "a guess, made by putting other elements into another crystal's structure, with its cell estimated from like compounds, by learned potentials and a fit to DFT's volumes"}, "values": {"sites": {"Rb1": {"Vzz_1e21_V_per_m2": -0.57, "asymmetry": 0.93, "isotope": "87Rb", "quadrupole_coupling_size_MHz": 1.85, "highest_NQR_line_MHz": 1.05}, "Rb2": {"Vzz_1e21_V_per_m2": -0.33, "asymmetry": 0.45, "isotope": "87Rb", "quadrupole_coupling_size_MHz": 1.07, "highest_NQR_line_MHz": 0.551}, "Rb3": {"Vzz_1e21_V_per_m2": 0.27, "asymmetry": 0.1, "isotope": "87Rb", "quadrupole_coupling_size_MHz": 0.871, "highest_NQR_line_MHz": 0.436}, "K": {"Vzz_1e21_V_per_m2": 0.021, "asymmetry": 0.97, "isotope": "39K", "quadrupole_coupling_size_MHz": 0.031, "highest_NQR_line_MHz": 0.018}, "At1": {"Vzz_1e21_V_per_m2": 2.69, "asymmetry": 0.65}, "At2": {"Vzz_1e21_V_per_m2": 2.64, "asymmetry": 0.44}}}, "ground_state": {"method": "r²SCAN+rVV10", "program": "dft", "energy_above_hull_meV_per_atom": 2, "magnetic_order": "none"}, "notes_on_the_results": {"notes": ["Where the asymmetry is near 1, Vzz's sign and axis say little."]}, "run_times": {"this_property": ["r²SCAN+rVV10 single point with electric field gradients (12 atoms, 4×4×4 k-mesh): 23 s on 16 vCPUs (Intel Xeon)."]}}